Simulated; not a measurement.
{"guest": "Ag", "face": "RhAl(110)", "about": "Ag in place of Rh, from the face inwards. That bears on whether it gathers at the face of a growing film of RhAl, or is buried in it. The face was cut from the crystal with a = 2.99 Å, with Al and Rh outermost.", "method": "Plane-wave PAW DFT in VASP 6.6.1, with its usual datasets at 450 eV. rev-vdW-DF2 made the structures, from the proposals of the learned potential PET-MAD. RPBE, BEEF-vdW and r²SCAN+rVV10 are single points on those, with all lengths scaled to each one's own lattice. The face is an ideal one, in a small cell with no other defect, and energies are electronic unless they say otherwise. The slab is Al36Rh36, 10.7 Å thick with its lowest 24 atoms held, in a cell of 0.76 nm² by 24.1 Å. Its k-mesh is 3×3 for structures and 4×4 shifted for energies, which are extrapolated from a Gaussian smearing of 0.2 eV, and have a dipole correction. The slab's runs have no spin, and each state was tested for a magnet from one start in rev-vdW-DF2. Against rev-vdW-DF2's, lengths are +1.1% in RPBE, +0.7% in BEEF-vdW, -0.5% in r²SCAN+rVV10. The guest is counted from solid Ag, and the atom that it replaces from solid Rh, which needn't be in equilibrium with this compound.", "search": "One Rh atom was replaced in each of 3 of its planes. At each site, PET-MAD relaxed 32 starts up to 1.5 Å off the site, and DFT the lowest one or two that stayed within 2.4 Å of it and left the other atoms on theirs. Any structure in which whole planes of the film had slid was set aside, even if lower, since these values are for the unfaulted film. The guest may be lower between the atoms, on top of the face, or where a neighbour has filled the site, none of which is sought here, and nor is any barrier.", "known_errors": ["Our check against measurements, mostly quoted ones, had only lone atoms in pure metals, with no halogen and only two on a lattice site. It added the interstitials' zero-point energies. For the deepest H's energy against the enthalpy of solution in the bulk, in 14 cases (H), rev-vdW-DF2 was off by a mean 0.11 eV (24% of their mean size), and by 21% in the changes between them, which met our mark. The first figure is 42% in RPBE, 52% in BEEF-vdW and 23% in r²SCAN+rVV10. For the face's state against the deepest, beside the enthalpy of segregation, in 15 cases (C, S, Si and H), rev-vdW-DF2 was off by a mean 0.29 eV (23% of their mean size), and by 56% in the changes between them, which missed our mark. The first figure is 25% in RPBE, 25% in BEEF-vdW and 30% in r²SCAN+rVV10. Those on a lattice site were off by 0.70 eV (50%) and 0.75 eV (79%), against measurements that we had marked beforehand as weak.", "In random samples, the differences between a case's states and tops moved by a mean 0.01 eV (1% of their mean size) and at most 0.10 eV, in 174 cases, with two more k-points each way in rev-vdW-DF2. Lone atoms' formation energies then moved by a mean 0.01 eV (1% of their mean size) and at most 0.14 eV, in 171 cases. The Bader charges' grid wasn't tested.", "Our DFT code, a second code with its own datasets, differed on the energies between states and tops by a mean 0.02 eV (1% of their mean size) and at most 0.14 eV, in 122 cases, and in r²SCAN+rVV10 by a mean 0.02 eV (1% of their mean size) and at most 0.15 eV, in 122 cases. It didn't repeat the formation energies.", "On lattice sites, a larger slab moved those differences in rev-vdW-DF2 by a mean 0.11 eV (13% of their mean size) and at most 0.53 eV, in 18 cases, and the formation energies by a mean 0.09 eV (5% of their mean size) and at most 0.59 eV, in 20 cases.", "Between the atoms, a larger slab moved those differences in rev-vdW-DF2 by a mean 0.08 eV (4% of their mean size) and at most 0.37 eV, in 9 cases, and the formation energies by a mean 0.05 eV (4% of their mean size) and at most 0.20 eV, in 9 cases.", "With three times the starts, on the same potential, 1 of 119 states and 1 of 15 tops were new or over 0.05 eV lower."], "sites": [{"site_under_the_outermost_atoms_Å": 0.2, "the_guest_lies": "in the site", "formation_energy_eV": {"rev-vdW-DF2": 1.0, "RPBE": 1.1, "BEEF-vdW": 1.2, "r²SCAN+rVV10": 1.17, "range": "0.20 eV, 18% of their mean size", "signs": "agree"}, "energy_over_that_at_4.3_Å_eV": {"rev-vdW-DF2": -1.46, "RPBE": -1.43, "BEEF-vdW": -1.45, "r²SCAN+rVV10": -1.56, "range": "0.13 eV, 9% of their mean size", "signs": "agree"}, "in_rev-vdW-DF2": {"move_off_the_site_Å": 0.32, "height_over_the_clean_face's_outermost_atoms_Å": 0.13, "nearest_neighbours_Å": {"Al": [2.68, 2.68, 2.71, 2.71, 2.77, 2.77], "Rh": [2.97, 2.97, 3.14, 3.14]}, "bader_charge_e": -0.81, "largest_move_of_a_film_atom_Å": 0.12, "it_and_its_neighbours_Å": "Ag 0.00 0.00 0.13; Al 1.52 2.21 0.02; Al -1.52 -2.21 0.02; Al -2.60 0.75 0.02; Al 2.60 -0.75 0.02; Al 0.51 -1.42 -2.19; Al -0.50 1.42 -2.19; Rh 0.99 -2.78 -0.18; Rh -0.99 2.78 -0.18; Rh -1.95 -0.69 -2.23; Rh 1.95 0.69 -2.23"}}, {"site_under_the_outermost_atoms_Å": 2.3, "the_guest_lies": "in the site", "formation_energy_eV": {"rev-vdW-DF2": 1.93, "RPBE": 2.06, "BEEF-vdW": 2.16, "r²SCAN+rVV10": 2.18, "range": "0.25 eV, 12% of their mean size", "signs": "agree"}, "energy_over_that_at_4.3_Å_eV": {"rev-vdW-DF2": -0.53, "RPBE": -0.47, "BEEF-vdW": -0.48, "r²SCAN+rVV10": -0.55, "range": "0.08 eV, 16% of their mean size", "signs": "agree"}, "in_rev-vdW-DF2": {"move_off_the_site_Å": 0.08, "height_over_the_clean_face's_outermost_atoms_Å": -2.17, "nearest_neighbours_Å": {"Al": [2.65, 2.65, 2.66, 2.66, 2.67, 2.67, 2.84, 2.84], "Rh": [2.89, 2.89, 2.96, 2.96, 2.98, 2.98]}, "bader_charge_e": -0.84, "largest_move_of_a_film_atom_Å": 0.22, "it_and_its_neighbours_Å": "Ag 0.00 0.00 -2.17; Al 1.53 2.17 -2.16; Al -1.53 -2.17 -2.16; Al 2.56 -0.72 -2.16; Al -2.56 0.72 -2.16; Al 0.51 -1.44 -4.36; Al -0.51 1.44 -4.36; Al 0.51 -1.45 0.21; Al -0.51 1.45 0.21; Rh 1.97 0.69 -0.18; Rh -1.97 -0.69 -0.18; Rh -0.98 2.79 -2.25; Rh 0.98 -2.79 -2.25; Rh 1.97 0.70 -4.31; Rh -1.97 -0.70 -4.31"}}, {"site_under_the_outermost_atoms_Å": 4.3, "the_guest_lies": "in the site", "formation_energy_eV": {"rev-vdW-DF2": 2.46, "RPBE": 2.52, "BEEF-vdW": 2.65, "r²SCAN+rVV10": 2.73, "range": "0.27 eV, 10% of their mean size", "signs": "agree"}, "in_rev-vdW-DF2": {"move_off_the_site_Å": 0.04, "height_over_the_clean_face's_outermost_atoms_Å": -4.3, "nearest_neighbours_Å": {"Al": [2.65, 2.65, 2.66, 2.66, 2.67, 2.67, 2.7, 2.7], "Rh": [2.93, 2.93, 2.96, 2.96, 2.98, 2.98]}, "bader_charge_e": -1.0, "largest_move_of_a_film_atom_Å": 0.11, "it_and_its_neighbours_Å": "Ag 0.00 0.00 -4.30; Al -1.53 -2.17 -4.29; Al 1.53 2.17 -4.29; Al -2.56 0.73 -4.29; Al 2.56 -0.73 -4.29; Al -0.51 1.44 -6.49; Al 0.51 -1.44 -6.49; Al -0.51 1.45 -2.08; Al 0.51 -1.45 -2.08; Rh 1.98 0.70 -2.25; Rh -1.98 -0.70 -2.25; Rh -0.99 2.79 -4.32; Rh 0.99 -2.79 -4.32; Rh -1.97 -0.70 -6.41; Rh 1.97 0.70 -6.41"}}], "run_times": ["rev-vdW-DF2 single points on a crystal at several volumes in VASP, 3 runs (1 to 2 atoms): 347 to 419 s each on 16 vCPUs (AMD EPYC).", "RPBE single points on a crystal at several volumes in VASP, 3 runs (1 to 2 atoms): 27 to 28 s each on 16 vCPUs (AMD EPYC, Intel Xeon).", "BEEF-vdW single points on a crystal at several volumes in VASP, 3 runs (1 to 2 atoms): 242 to 414 s each on 16 vCPUs (AMD EPYC, Intel Xeon).", "r²SCAN+rVV10 single points on a crystal at several volumes in VASP, 3 runs (1 to 2 atoms): 82 to 118 s each on 16 vCPUs (AMD EPYC).", "a search with the learned potential PET-MAD, 4 runs (72 atoms): 47 to 61 s each on 16 vCPUs (AMD EPYC).", "rev-vdW-DF2 relaxation of a slab in VASP, with the learned potential PET-MAD choosing the steps, 5 runs (72 atoms): 916 to 1,335 s each on 16 vCPUs (AMD EPYC, Intel Xeon).", "rev-vdW-DF2 single point on a slab in VASP, with Bader's charges by critic2, 4 runs (72 atoms): 408 to 763 s each on 16 vCPUs (AMD EPYC, Intel Xeon).", "RPBE, BEEF-vdW and r²SCAN+rVV10 single points on a slab in VASP, 4 runs (72 atoms): 2,080 to 3,348 s each on 16 vCPUs (AMD EPYC, Intel Xeon).", "rev-vdW-DF2 test for spin in VASP, 4 runs (72 atoms): 2,864 to 9,857 s each on 16 vCPUs (AMD EPYC, Intel Xeon)."]}